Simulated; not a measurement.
{"formula": "Lu3Ga5O12", "space_group": "Ia-3d", "property": "point defect", "of": {"defect": "Mg on Lu's site"}, "method": {"name": "HSE06 supercell at one k-point, with the atoms held where r²SCAN left them after a search in PBEsol, and corrected for its size", "program": "VASP 6.6.1, with our DFT code for the band gap and the permittivities, and pydefect 0.10.1 for the correction", "known_error": "Only two deep acceptors' levels were checked, which were 0.06 and 0.13 eV deeper than measured; it binds localised holes less deeply than our study in r²SCAN, by up to 2 eV in the widest gaps."}, "notes": ["Charges from +1 to −1 were calculated, in a supercell of 80 atoms whose images lie 10.5 Å apart. There, at one mean-value k-point, away from Γ, VASP relaxed nine defect structures with PBEsol, and then, with r²SCAN, the best at each charge that the defect held. A relaxation stops, often at its first step in the second functional, once it is predicted to gain under 4 meV more in the first or 8 meV in the second, and that gain is counted. One that runs out of steps may have up to 50 meV left. The size correction (after Kumagai and Oba) uses a static permittivity of 13.2.", "Only the nearest neighbours are listed, so longer bonds may be left out.", "The remaining notes are on the crystal's structure and ground state.", "The gap in r²SCAN is typically 20 to 30% too narrow, by our tests."], "caution": "Some of these results are doubtful; see the notes after them.", "values": {"host_band_gap_eV": 5.2, "stable_charges": [0, -1], "further_charges_may_be_stable": true, "transition_levels": [{"charges": "0/-1", "above_valence_band_eV": 0.86, "below_conduction_band_eV": 4.34}]}, "structure": {"cell": {"a": 12.172}, "sites": [["Lu", "24c", 0.125, 0, 0.25], ["Ga", "16a", 0, 0, 0], ["Ga", "24d", 0.375, 0, 0.25], ["O", "96h", 0.0266, 0.0569, 0.6505]], "relaxed_in": "r²SCAN", "starting_structure": "a calculated one from the Materials Project"}, "ground_state": {"method": "r²SCAN", "program": "our DFT code", "energy_above_hull_meV_per_atom": 0, "magnetic_order": "none"}, "notes_on_the_results": {"notes": ["VASP then ran HSE06 on two of the defect's structures and on the perfect cell, with the atoms held. Those are the states that were stable in r²SCAN or might become so, and the hybrid hasn't tested any other charge. The valence-band top is the perfect cell's highest level, moved by r²SCAN's step from its k-point to the true top, and the gap of 5.2 eV is HSE06's by our DFT code.", "As the Fermi level rises through the gap, the defect's charge goes from 0 to −1. (0/−1) lies 0.86 eV above the valence-band top and 4.34 eV below the conduction-band bottom. No positive state was found to be stable in the gap (but no starting structure put a second hole into the first one's distortion).", "Counting from the valence-band top, the study from r²SCAN's energies, in the same gap, has (0/−1) at 1.25 eV. That study's energy at a charge of 0 isn't plain r²SCAN's, whose self-interaction tends to spread a carrier. The trapped hole's energy is taken from its orbital, as calculated in the same structure without that carrier.", "At a charge of −1, it has 8 O at 2.28 to 2.43 Å, where Lu had 8 O at 2.31 to 2.39 Å. At a charge of 0, with one unpaired electron and 68% of the atoms' spin on one O, it has 5 O at 2.11 to 2.29 Å, where Lu had 8 O at 2.31 to 2.39 Å (of which 3 O are now 2.61 to 2.87 Å away), and lies 0.3 Å off the site.", "With self-interaction taken out, the study in r²SCAN traps a hole 1.25 eV from the valence-band top, at a charge of 0. Methods can differ by half an eV or more on such a carrier, even on one structure.", "HSE06 often makes so wide a gap too narrow, by a few tenths of an eV or, in the widest, by over 2 eV, so levels may lie further from one edge or both than is given, and one just inside the true gap may be missed."]}, "run_times": {"this_property": ["Our DFT code, r²SCAN single point (80 atoms, 3×3×3 k-mesh): 17 s on 16 vCPUs (AMD EPYC).", "Our DFT code, HSE06 single point (80 atoms, 2×2×2 k-mesh): 3.9 min on 32 vCPUs (AMD EPYC).", "Our DFT code, r²SCAN single point with band energies (80 atoms, 3×3×3 k-mesh, bands at 4 k-points): 20 s on 16 vCPUs (AMD EPYC).", "Our DFT code, r²SCAN DFPT Γ-point phonons, permittivity and Born charges with their ground state (80 atoms, 3×3×3 k-mesh, further k-points of its own for the field's response): 8.7 min on 16 vCPUs (AMD EPYC).", "pydefect, finite-size charge corrections, 16 runs: 1 to 3 s each on 4 vCPUs, summing to 36 s.", "Its runs, timed or not, include those on the perfect crystal, and the semilocal search for the defect's structures."]}}